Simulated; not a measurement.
{"formula": "Cs2Y2NpSe6", "space_group": "C2/m", "property": "magnetic ground state among collinear orders", "method": {"name": "r²SCAN+rVV10", "program": "dft", "known_error": "On compounds of Ce, Yb and the actinides in our tests, it told rightly whether a magnet has a net moment or is an antiferromagnet in 29 of 41, and gave moments to 30 of 43 that have no magnetic order."}, "notes": ["The moments are spins alone, and a site's is that within a sphere whose radius is about 0.4 of its atom's shortest bond.", "A label such as Se1 counts that element's sites, in the structure's order.", "The values with spin–orbit coupling rest on a further run, with no atom moved and the spins started along c. All the others leave it out. A small change in an actinide's spin doesn't show that the coupling matters little.", "A partly filled 5f shell has several states in r²SCAN, and a calculation can end in one that is up to 0.1 eV per atom above the lowest, with another gap and another ranking of the magnetic orders.", "The moments on neptunium are the spins alone, without the orbital moment, which opposes the spin and is usually as large or larger. The real moments on neptunium, and their order, may be quite different, or they may vanish.", "r²SCAN puts the filled 5f levels of neptunium too high and the empty ones too low, so the real gap may be much wider than r²SCAN's.", "With spin–orbit coupling a gap in r²SCAN+rVV10 is usually too narrow, so it needn't be nearer the real one than the gap without.", "The nearest spins form triangles, whose three spins can't all be opposed. So a non-collinear order, which this search leaves out, may be lower."], "caution": "Some of these results are doubtful; see the notes after them.", "values": {"magnetic_order": "antiferromagnetic", "kind_of_order_is_decided_in_this_method": true, "net_moment_μB_per_formula_unit": 0.0, "site_moments_μB": {"Np": [3.05, -3.05], "Se1": [0.03, -0.03], "Se2": [0.03, -0.03]}, "with_spin_orbit": {"sizes_of_spin_moments_μB": {"Np": 2.89}}, "without_it_on_the_same_k_points": {"sizes_of_spin_moments_μB": {"Np": 3.06}}, "list_of_orders": [{"order": "the ground state's order (spins opposed in 2/3 of the Np–Np pairs at 7.19 Å and none at 8.83 Å)", "energy_meV_per_magnetic_atom": -1.4}, {"order": "spins opposed in 2/3 of the Np–Np pairs at 7.19 Å and all at 8.83 Å", "energy_meV_per_magnetic_atom": -1.3}, {"order": "spins opposed in none of the Np–Np pairs at 7.19 Å and all at 8.83 Å", "energy_meV_per_magnetic_atom": -0.5}, {"order": "parallel spins", "energy_meV_per_magnetic_atom": 0}]}, "structure": {"cell": {"a": 7.192, "b": 12.459, "c": 8.826, "beta": 106.1}, "sites": [["Cs", "4g", 0, 0.1686, 0], ["Y", "4h", 0, 0.3332, 0.5], ["Np", "2c", 0, 0, 0.5], ["Se", "4i", 0.2671, 0, 0.3163], ["Se", "8j", 0.2274, 0.1643, 0.684]], "relaxed_in": "r²SCAN+rVV10", "starting_structure": "a calculated one from the Alexandria database"}, "ground_state": {"method": "r²SCAN+rVV10", "program": "dft", "energy_above_hull_meV_per_atom": 0}, "notes_on_the_results": {"notes": ["By their coarse meshes of k-points, the list's energies can be several meV off.", "Spins are opposed in 2/3 of the Np–Np pairs at 7.19 Å and in none at 8.83 Å. The spins form alternating (110) layers, 6.0 Å apart. With its spins parallel, the net moment is 3.00 μB per formula unit, which counts the spin outside the spheres too. The spins lie 7.2 Å or more apart and hardly couple, so they would be paramagnetic at all but the lowest temperatures.", "This is the lowest state found from six collinear starts. The list's distances and energies, per Np, are from rougher runs with fewer k-points, on the structure relaxed from parallel spins. With the full k-points, and relaxed only where that promised a gain, this state lies 0.8 meV per Np below parallel spins. Relaxing this order promised next to no gain, so its structure is the one to which the parallel start relaxed.", "The ground state's band edges weren't searched for again with spin–orbit coupling, so its gap with that may be too wide."]}}